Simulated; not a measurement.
{"formula": "Mn(IO3)2", "space_group": "P2_1", "property": "magnetic ground state among collinear orders", "method": {"name": "r²SCAN", "program": "dft", "known_error": "On insulators without a U in our tests, it told rightly whether a magnet has a net moment or is an antiferromagnet in 124 of 135, missed measured ordered moments by 0.4 μB on average, and gave an order to 9 of 22 that really have none. Its competing phases and elements may have used one too. Put on one zero, their energies agreed within 0.13 meV per atom in nine of ten, but about one magnetic run in fifty ended in another state."}, "notes": ["The moments are spins alone, and a site's is that within a sphere whose radius is about 0.4 of its atom's shortest bond.", "The values with spin–orbit coupling rest on a further run, with no atom moved and the spins started along c. All the others leave it out."], "caution": "Some of these results are doubtful; see the notes after them.", "structure": {"cell": {"a": 5.62, "b": 5.108, "c": 9.676, "beta": 90.3}, "sites": [["Mn", "2a", 0.233, 0, 0.2445], ["I", "2a", 0.2622, 0.5695, 0.5671], ["I", "2a", 0.268, 0.0857, 0.8992], ["O", "2a", 0.0102, 0.2337, 0.3787], ["O", "2a", 0.0937, 0.2836, 0.7787], ["O", "2a", 0.1542, 0.2139, 0.0616], ["O", "2a", 0.3356, 0.7772, 0.4204], ["O", "2a", 0.4535, 0.7681, 0.1072], ["O", "2a", 0.4635, 0.7237, 0.6914]], "relaxed_in": "r²SCAN", "starting_structure": "a calculated one from the Materials Project"}, "values": {"magnetic_order": "antiferromagnetic", "kind_of_order_is_decided_in_this_method": true, "net_moment_μB_per_formula_unit": 0.0, "site_moments_μB": {"Mn": [4.15, -4.15]}, "with_spin_orbit": {"sizes_of_spin_moments_μB": {"Mn": 4.14}}, "without_it_on_the_same_k_points": {"sizes_of_spin_moments_μB": {"Mn": 4.15}}, "list_of_orders": [{"order": "the ground state's order (spins opposed in none of the Mn–Mn pairs at 5.11 Å, none at 5.62 Å, all at 5.97 Å and all at 6.17 Å)", "energy_meV_per_magnetic_atom": -6.8}, {"order": "spins opposed in none of the Mn–Mn pairs at 5.11 Å, all at 5.62 Å, none at 5.97 Å and all at 6.17 Å", "energy_meV_per_magnetic_atom": -5.1}, {"order": "spins opposed in all of the Mn–Mn pairs at 5.11 Å, all at 5.62 Å, half at 5.97 Å and half at 6.17 Å", "energy_meV_per_magnetic_atom": -5.0}, {"order": "spins opposed in none of the Mn–Mn pairs at 5.11 Å, all at 5.62 Å, all at 5.97 Å and none at 6.17 Å", "energy_meV_per_magnetic_atom": -4.8}, {"order": "parallel spins", "energy_meV_per_magnetic_atom": 0}]}, "ground_state": {"method": "r²SCAN", "program": "dft", "energy_above_hull_meV_per_atom": 75}, "notes_on_the_results": {"notes": ["By their coarse meshes of k-points, the list's energies can be several meV off.", "Learned potentials relaxed some other structures of this formula and put them higher, and DFT didn't calculate them, so one may still be lower.", "Spins are parallel out to 5.62 Å, and opposed in all of the Mn–Mn pairs at 5.97 Å and in all at 6.17 Å. The spins form alternating (001) layers, 4.7 to 4.9 Å apart.", "This is the lowest state found from ten collinear starts. The list's distances and energies, per Mn, are from rougher runs with fewer k-points, on the structure relaxed from parallel spins. With the full k-points, and relaxed only where that promised a gain, this state lies 6.8 meV per Mn below parallel spins. Relaxing this order promised next to no gain, so its structure is the one to which the parallel start relaxed. The list leaves out further states, from −4.6 up.", "Without a U, the gap in r²SCAN of a compound with moments on an open d shell can be several times too narrow."]}}